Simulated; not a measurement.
{"film": "amorphous Na₂Si₂O₅", "guest": "Ag", "method": "Plane-wave PAW DFT in our DFT code, at Γ, in fixed periodic cells with one added atom of the guest. Many starts were proposed by a learned potential, and r²SCAN found every structure here, with a cutoff of 330 eV, coarse grids and a held total spin. Energies are single points at those structures, with a free spin and the program's search for lower electronic states, in r²SCAN, r²SCAN+rVV10 and PBEsol at 570 eV, and in HSE06 and DD-PBE0 at 510 eV. (The cutoffs are smooth, and the program's warnings quote their upper ends, 10% higher.) Another method may prefer another site, spin or path than r²SCAN's. DD-PBE0 is PBE0 with 1/ε∞ of exact exchange, here 0.44. A full shell with a wide gap was tested for a magnetic state only in r²SCAN. There is no spin–orbit coupling, and no thermal or zero-point term. A cell's highest filled and lowest empty Kohn–Sham levels are given where they lie at the guest, shifted for its images, which can put them outside the gap.", "cells": "The film is modelled by 6 periodic cells, with no surface, which were chosen from 8 for a low energy, a wide gap and few dangling bonds. First the learned potential PET-MAD-S 1.6 quenched them from the melt at a median rate of about 70 K/ps, with springs to keep hot anions from pairing. r²SCAN, in an earlier build of our DFT code, then aged each by keeping whichever of over 100 local disturbances lowered it, and r²SCAN+rVV10 relaxed it to zero stress. This record uses 2 of them.", "check_against_measurements": "We found no measured energy of solution or charge level to check these against. Ten ions' bonds in silica, two silicate glasses and As₂Se₃ were a mean of 3.7% from those in X-ray absorption, and mostly too long, which missed our mark of 3%. The measured ions have compensating charges nearby, which these lack, and six are in a glass of another composition.", "known_errors": "Cells scatter by a median 0.14 eV, and in 10 trials another seed's first search moved the stablest energy by a mean of 0.15 eV (each about 6% of a typical one), and at worst by 0.65 eV. In cells four times as large, 9 energies at charge +1 moved by a mean of 0.02 eV (about 1%), 16 at +2 by 0.10 eV (2%), and 10 at higher charges by 0.25 eV (5%), and at worst by 0.53 eV. About a tenth of charged sites have a potential that is centred away from the guest, and can be further off. VASP's r²SCAN, at the same structures, differed from 21 energies of solution by a mean of 0.04 eV (1.5%). A search twice as hard found a site over 0.1 eV lower for 16 of 81 charges, and ended that much higher for 3. Real films have rarer and deeper sites, and other defects, than a few small cells do, and their density may differ.", "film_alone": {"atoms_in_a_cell": {"Na": 24, "O": 60, "Si": 24}, "density_g_per_cm3": 2.49, "r²SCAN_permittivity_at_Γ_as_a_median_of_three_cells": {"static": 5.92, "optical": 2.27}, "gap_at_Γ_eV": {"r²SCAN": 4.28, "r²SCAN+rVV10": 4.16, "PBEsol": 3.69, "HSE06": 5.36, "DD-PBE0": 8.0}}, "definitions": "An energy of solution is that of moving one atom from its own crystal (fcc Ag, relaxed in each semilocal method on a dense mesh), or from the vacuum, to the lowest site found in a cell. Any electrons go to or from the middle of that method's gap. A real contact sets another Fermi level, and each eV higher adds the charge × 1 eV, so a negative energy needn't mean that the metal dissolves. A charge is the whole cell's, and needn't be the guest's oxidation state. Its images are corrected by Kumagai and Oba's scheme. Charges from −1 to +2 were tried. A learned potential relaxed over 100 starts in a cell, in its voids and its bonds, and at each charge r²SCAN relaxed the lowest few and some others. In cell 1 r²SCAN also started from low sites found there for Ru, Ir and Mn. In cell 2 r²SCAN also started from low sites found there for Zn and Au. The guest replaces no atom, so a slow reaction with the film could end lower. A charge has values only if r²SCAN leaves no loose electron, hole or spin in the film in at least half of the cells, though the film's own bonds may take up or give a pair of electrons. A level under 0 or over the gap lies in a band. Two of the film's atoms count as bonded up to 0.33 Å over their covalent radii's sum, unless both are Si, Ge, B or P and they share two or more N, O or C neighbours. A bond is listed as broken or made only if their distance also changes by over 0.5 Å, and a metal's contacts with metals, Si or Ge aren't listed.", "stablest_charge_at_mid-gap": {"r²SCAN": "+1", "r²SCAN+rVV10": "+1", "PBEsol": "+1", "HSE06": "+1", "DD-PBE0": "+1"}, "its_mean_energy_of_solution_eV": {"from_its_crystal": {"PBEsol": 1.64}, "from_the_free_atom": {"r²SCAN": -1.4, "r²SCAN+rVV10": -1.78, "PBEsol": -1.45, "HSE06": -1.2, "DD-PBE0": -1.62}}, "references'_moments_μB": {"the_free_atom": 1.0}, "mean_charge_levels_over_the_valence_edge_eV": {"r²SCAN": {"+2/+1": 0.85, "+1/−1": 2.99}, "r²SCAN+rVV10": {"+2/+1": 0.86, "+1/−1": 2.96}, "PBEsol": {"+2/+1": 0.71, "+1/−1": 2.66}, "HSE06": {"+2/+1": 1.46, "+1/−1": 3.89}, "DD-PBE0": {"+2/+1": 2.86, "+1/−1": 5.66}}, "methods_agree_on": {"the_stablest_charge": true, "the_sign_from_its_crystal": true, "the_sign_from_the_free_atom": true}, "by_charge": {"−1": {"mean_from_its_crystal_eV": {"r²SCAN": 3.17, "r²SCAN+rVV10": 3.16, "PBEsol": 3.26}, "mean_from_the_free_atom_eV": {"r²SCAN": 0.3, "r²SCAN+rVV10": -0.01, "PBEsol": 0.17, "HSE06": 1.22, "DD-PBE0": 1.7}, "r²SCAN_lowest_sites": {"cell 1": {"from_its_crystal_eV": 2.63, "charge_correction_in_that_eV": 0.36, "film's_bonds_changed": {"broken": {"Na–O": 39, "Si–O": 1}, "made": {"Na–O": 33}}, "neighbours_Å": "O 2.20, Si 2.31, O 2.41, Na 3.07, Na 3.11", "guest's_Bader_charge_e": 0.05, "cell's_moment_μB": 0, "highest_filled_level": {"over_the_film's_valence_edge_eV": 1.69, "share_on_the_guest": 0.43}, "atoms_within_3.6_Å_of_the_guest_xyz": "O 0.64 1.05 -1.82; Si 0.23 -1.53 1.72; O -1.37 1.92 0.49; O -1.59 -0.14 -2.53; Na 2.85 -0.16 1.12; Na 0.62 2.48 1.76; Si -0.38 0.88 -3.03; O -2.39 -2.24 0.03; Si -2.11 1.80 1.90; O 1.76 -1.78 2.27; O -0.35 -3.07 1.44; O -2.55 0.22 2.27; O -0.60 -1.29 3.16; Na 2.30 2.39 -1.03"}, "cell 2": {"from_its_crystal_eV": 3.72, "charge_correction_in_that_eV": 0.33, "film's_bonds_changed": {"broken": {"Na–O": 6}, "made": {"Na–O": 4}}, "neighbours_Å": "Na 2.81, Na 2.93, Na 2.96, Na 3.17", "guest's_Bader_charge_e": -0.55, "cell's_moment_μB": 0, "highest_filled_level": {"over_the_film's_valence_edge_eV": 3.35, "share_on_the_guest": 0.49}, "atoms_within_3.6_Å_of_the_guest_xyz": "O -1.15 1.19 2.22; Na -1.17 -0.25 -2.54; Na 0.80 -0.10 2.81; Na 1.20 1.99 -1.83; Na -0.38 2.92 1.15; O 3.04 -0.37 0.92; O -0.67 -3.22 0.01; O -2.99 -0.69 1.36; Si -2.18 0.07 2.61; O 2.15 0.18 -2.63; O -0.95 2.00 -2.83"}}}, "0": {"mean_from_its_crystal_eV": {"r²SCAN": 2.46, "r²SCAN+rVV10": 2.4, "PBEsol": 2.71}, "mean_from_the_free_atom_eV": {"r²SCAN": -0.42, "r²SCAN+rVV10": -0.77, "PBEsol": -0.38, "HSE06": 0.17, "DD-PBE0": 0.15}, "r²SCAN_lowest_sites": {"cell 1": {"from_its_crystal_eV": 2.41, "film's_bonds_changed": {"broken": {"Na–O": 7}, "made": {"Na–O": 5}}, "neighbours_Å": "O 2.30, O 2.39, Na 2.85, Na 2.87, Na 3.04, Na 3.26", "guest's_Bader_charge_e": -0.03, "cell's_moment_μB": 1.0, "guest's_Hirshfeld_moment_μB": 0.5, "highest_filled_level": {"over_the_film's_valence_edge_eV": 2.23, "share_on_the_guest": 0.48}, "lowest_empty_level": {"over_the_film's_valence_edge_eV": 3.38, "share_on_the_guest": 0.4}, "atoms_within_3.6_Å_of_the_guest_xyz": "O 0.10 -1.95 -1.21; O 2.18 0.62 -0.77; Na 2.62 -0.40 1.05; Na -2.75 0.29 0.76; Si 1.65 1.46 -1.98; Na -1.77 -1.01 -2.23; Na -0.25 2.82 1.11; Si 0.97 -2.99 -0.43; O 0.62 2.70 -1.56; Na -0.82 -2.19 2.27; O 0.86 0.62 -3.12; O 0.89 -3.10 1.22; O -2.68 -2.05 0.87"}, "cell 2": {"from_its_crystal_eV": 2.5, "film's_bonds_changed": {"broken": {"Na–O": 6}, "made": {"Na–O": 4}}, "neighbours_Å": "O 2.37, O 2.66, Na 2.97, Na 3.42", "guest's_Bader_charge_e": 0.05, "cell's_moment_μB": 1.0, "guest's_Hirshfeld_moment_μB": 0.5, "highest_filled_level": {"over_the_film's_valence_edge_eV": 2.47, "share_on_the_guest": 0.51}, "lowest_empty_level": {"over_the_film's_valence_edge_eV": 3.4, "share_on_the_guest": 0.39}, "atoms_within_3.6_Å_of_the_guest_xyz": "O 1.13 0.80 -1.92; O 2.15 0.24 1.55; O 2.15 -1.90 0.16; Na -2.23 0.37 -1.93; Na 0.27 2.75 -1.34; O -1.57 -2.61 0.61; Na -0.10 0.49 3.38; Si 2.81 -1.25 1.50; Na 3.11 1.14 -1.05; Si 0.73 0.47 -3.42"}}}, "+1": {"mean_from_its_crystal_eV": {"PBEsol": 1.64}, "mean_from_the_free_atom_eV": {"r²SCAN": -1.4, "r²SCAN+rVV10": -1.78, "PBEsol": -1.45, "HSE06": -1.2, "DD-PBE0": -1.62}, "r²SCAN_lowest_sites": {"cell 1": {"charge_correction_in_that_eV": 0.19, "film's_bonds_changed": {"broken": {"Na–O": 6}, "made": {"Na–O": 4}}, "neighbours_Å": "O 2.27, O 2.30, O 2.39, Na 2.78, Na 3.61", "guest's_Bader_charge_e": 0.6, "cell's_moment_μB": 0, "highest_filled_level": {"over_the_film's_valence_edge_eV": -0.42, "share_on_the_guest": 0.47}, "atoms_within_3.6_Å_of_the_guest_xyz": "O -0.92 2.03 -0.43; O -0.73 -2.07 -0.67; O 2.10 -0.23 1.11; Na 1.66 -2.22 -0.13; Na -1.07 1.21 -2.56; O 0.57 -0.32 -2.97; Na -2.57 1.35 1.32; O -2.67 -0.65 -1.75; Si -0.32 3.26 0.38; O 0.76 2.85 1.54; Si -1.90 -2.16 -1.79; Si 2.23 -0.13 2.69; O -1.05 1.51 3.02; Na 3.21 1.50 0.10"}, "cell 2": {"from_its_crystal_eV": 1.55, "charge_correction_in_that_eV": 0.25, "film's_bonds_changed": "none", "neighbours_Å": "O 2.06, O 2.09, Na 2.80, Na 2.82", "guest's_Bader_charge_e": 0.54, "cell's_moment_μB": 0, "atoms_within_3.6_Å_of_the_guest_xyz": "O 0.26 -0.17 2.04; O 0.12 0.48 -2.03; Na 0.82 -1.73 -2.05; Na 1.06 2.16 1.48; O -1.63 -1.97 1.44; Si -0.60 1.89 -2.19; O -0.26 2.86 -0.88; Si -0.83 -1.20 2.66; O -2.23 1.75 -2.16"}}}, "+2": {"mean_from_its_crystal_eV": {"r²SCAN": 2.76, "r²SCAN+rVV10": 2.61, "PBEsol": 2.77}, "mean_from_the_free_atom_eV": {"r²SCAN": -0.11, "r²SCAN+rVV10": -0.56, "PBEsol": -0.31, "HSE06": 0.03, "DD-PBE0": -0.48}, "r²SCAN_lowest_sites": {"cell 1": {"from_its_crystal_eV": 2.64, "charge_correction_in_that_eV": 0.86, "film's_bonds_changed": {"broken": {"Na–O": 21, "Si–O": 1}, "made": {"Na–O": 19, "Si–O": 1}}, "neighbours_Å": "O 2.08, O 2.14, O 2.19, O 2.21, Na 3.09", "guest's_Bader_charge_e": 0.98, "cell's_moment_μB": 1.0, "guest's_Hirshfeld_moment_μB": 0.44, "highest_filled_level": {"over_the_film's_valence_edge_eV": -0.26, "share_on_the_guest": 0.36}, "lowest_empty_level": {"over_the_film's_valence_edge_eV": 0.84, "share_on_the_guest": 0.45}, "atoms_within_3.6_Å_of_the_guest_xyz": "O -0.27 2.02 -0.38; O -2.12 -0.07 -0.28; O 2.16 0.39 -0.08; O 0.01 -2.20 0.25; Na 1.91 -1.98 -0.94; Si -2.73 0.37 1.16; O -1.74 0.52 2.41; Si 0.13 2.45 -1.87; Na 0.57 0.65 2.97; Na -2.09 -2.32 -0.76; Si 2.59 1.83 -0.66; O -0.63 1.50 -3.02; O 1.76 2.13 -2.10; Si 0.09 -3.21 1.48"}, "cell 2": {"from_its_crystal_eV": 2.89, "charge_correction_in_that_eV": 0.69, "film's_bonds_changed": {"broken": {"Na–O": 31, "Si–O": 1}, "made": {"Na–O": 29, "Si–O": 1}}, "neighbours_Å": "O 2.12, O 2.17, O 2.19, O 2.27, O 2.50", "guest's_Bader_charge_e": 1.0, "cell's_moment_μB": 1.0, "guest's_Hirshfeld_moment_μB": 0.46, "highest_filled_level": {"over_the_film's_valence_edge_eV": -0.54, "share_on_the_guest": 0.35}, "lowest_empty_level": {"over_the_film's_valence_edge_eV": 0.5, "share_on_the_guest": 0.47}, "atoms_within_3.6_Å_of_the_guest_xyz": "O 0.40 1.91 0.82; O 1.49 -0.93 1.27; O -0.36 -1.89 -1.05; O -2.24 0.28 -0.17; O 0.40 0.18 -2.46; Si 0.03 -1.36 -2.53; Na -2.15 -2.00 0.36; Si 1.50 2.77 0.04; Na 1.86 -2.59 -0.50; Na -0.88 1.98 -2.54; Si 1.31 -1.60 2.69; Na -2.52 0.58 2.26; Na 3.37 0.23 0.68; O 1.09 2.94 -1.56"}}}}, "run_times": ["the guest's starting places, by geometry alone, 2 runs: 10 s each on 4 vCPUs (AMD EPYC).", "relaxations with a learned potential, and not DFT, 16 runs (109 atoms): 6 to 53 s each on one shared H100.", "relaxations at each charge, in r²SCAN at the searches' cutoff, in our DFT code, 2 runs (109 atoms): 79 to 96 s each on one H200.", "relaxations at each charge, in r²SCAN at the searches' cutoff, in our DFT code, 9 runs (109 atoms): 107 to 390 s each on 4 vCPUs (AMD EPYC, Intel Xeon).", "relaxations of the film with the guest taken out, in r²SCAN at the searches' cutoff, in our DFT code, 5 runs (108 atoms): 163 to 684 s each on 4 vCPUs (AMD EPYC, Intel Xeon).", "single points in r²SCAN, with the search for lower states, in our DFT code, 5 runs (108 atoms): 56 to 194 s each on 8 vCPUs (AMD EPYC 9755).", "single points in r²SCAN, then r²SCAN+rVV10, then PBEsol, with the search for lower states, in our DFT code, 10 runs (108 to 109 atoms): 43 to 234 s each on 8 vCPUs (AMD EPYC, AMD EPYC 9755).", "single points in HSE06, then DD-PBE0, with the search for lower states, in our DFT code, 7 runs (108 to 109 atoms): 13 to 30 s each on one H200.", "single points in HSE06, then DD-PBE0, with the search for lower states, in our DFT code, 3 runs (109 atoms): 23 to 36 s each on one H100.", "the free atom in r²SCAN, in our DFT code (1 atoms): 19 s on 8 vCPUs (AMD EPYC).", "the free atom in r²SCAN+rVV10, in our DFT code (1 atoms): 20 s on 8 vCPUs (AMD EPYC).", "the free atom in PBEsol, in our DFT code (1 atoms): 10 s on 8 vCPUs (AMD EPYC).", "the free atom in HSE06, in our DFT code (1 atoms): 25 s on 8 vCPUs (AMD EPYC).", "the free atom in DD-PBE0, in our DFT code (1 atoms): 40 s on 8 vCPUs (AMD EPYC).", "the guest's own crystal, relaxed in r²SCAN, in our DFT code (1 atoms): 9 s on 8 vCPUs (AMD EPYC).", "the guest's own crystal, relaxed in r²SCAN+rVV10, in our DFT code (1 atoms): 10 s on 8 vCPUs (AMD EPYC).", "the guest's own crystal, relaxed in PBEsol, in our DFT code (1 atoms): 7 s on 8 vCPUs (AMD EPYC)."]}